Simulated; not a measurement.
{"material": "amorphous SiO₂/largely crystalline HfO₂ with an oxide layer of 75% Ta and 25% Ce", "family": "dipole layers between amorphous silica and largely crystalline hafnia", "design": {"dopant": "Ce", "codopant": "Ta", "share": 75}, "added_cations_1e14_per_cm2": {"Ce": 1.81, "Ta": 5.44}, "method": "Learned potentials made this structure. NEP89 quenched the two films, and PET-MAD relaxed them, and then, with every mass set to 25 u, melted the middle of the stack at 5000 K, held it at 3200 K for 4.5 ps, cooled it to 1400 K in 9 ps and then to 100 K, and relaxed it. r²SCAN at 500 eV (PAW, Γ point, dipole correction) then relaxed it for up to 12 steps, towards 0.12 eV/Å. Atoms tagged 0 stayed where the potentials put them, and those tagged 2 moved as one body. The undoped stacks' and crystalline oxides' values were calculated beforehand in the DFT code, with the same PAW files. A threshold shift is the vacuum step of a blank, which is the same stack with a layer of HfO₂, less this stack's.", "check_against_measurements": "This method missed its check: for six elements, differences between mean shifts were 0.32 V off, where 0.25 was allowed and predicting no change gives 0.44. That supports a large change's direction, and not its size. The other quantities are unchecked. No measured shift was compared for Ce.", "limits": "There is no silicon channel, gate metal or fixed charge, and the layer was put at the interface by hand. The potentials have no explicit long-range electrostatics. PET-MAD's energies favour large dipoles more than r²SCAN's do, so it probably exaggerates differences between layers. The slab's free faces can set its gap. The melt's height is fixed by an assumed volume for each oxide, which the added thickness mostly repeats.", "note": "This is one small glass. Its step scatters from glass to glass by 0.6 to 1.2 V, depending on the layer, so only the mean of many is a prediction. A state's shares are as the DFT code divides it among the atoms, and another division would give other shares.", "zero_of_the_shifts": "The blank only adds HfO₂ to HfO₂, which should shift nothing, yet its vacuum step lies 0.26 ± 0.05 V from that of the stack with no layer, for an unknown cause. So the zero of these shifts is unsure by about that much, and those from the blank were mostly more negative than the measured ones.", "threshold_shift_of_all_cells_V": {"mean": -0.377, "standard_error": 0.063, "cells": 125, "mean_from_the_stack_with_no_layer": -0.113}, "r2SCAN": {"vacuum_step_hafnia_less_silica_eV": -0.793, "slab_gap_eV": 1.355, "highest_filled_state_shares": {"O": 0.95, "Si": 0.0, "Hf": 0.05, "Ta": 0.0, "Ce": 0.0}, "lowest_empty_state_shares": {"O": 0.04, "Si": 0.0, "Hf": 0.0, "Ta": 0.0, "Ce": 0.96}, "threshold_shift_V": -0.175, "largest_force_left_eV_per_angstrom": 0.067, "dopants": {"Ce": {"effective_coordination_number": 4.59, "oxygen_bond_angstrom": 2.191, "share_of_its_oxygens_on_Si": 0.33, "share_of_its_oxygens_on_Hf": 0.22}, "Ta": {"effective_coordination_number": 5.05, "oxygen_bond_angstrom": 1.941, "share_of_its_oxygens_on_Si": 0.27, "share_of_its_oxygens_on_Hf": 0.5}}, "Si_O_Si_bridges": 40, "oxygens_on_one_Si": 16, "O_O_bonds": 0}, "structure_from_the_learned_potentials": {"cell_angstrom": [10.5, 10.5, 30.0], "elements": "O O O Si O O Si O O Si Si Si O O Si Si O Si O Si O Si Si Si O O Si O Si O O O Si Si O O Si O O Si O O Si O O O O O O O O O O Si O Si Si O O Si O O O O O O O O Si O O O O Hf Hf O O O O O O O O Hf Hf O O Hf O O O Hf O O O O Hf Hf O O O O Hf O Hf O O O Hf O Hf Hf O O O O O Hf Hf Hf O O O Hf Hf O O Hf O Hf O O O Hf O Hf O O O O Hf O Hf O Ta Ce O O O Ta O Ta O O O O O O Ta Ta O O O O Ce O Ta O O O O", "tags": "011011110011110001000010000011011101011110111101000011001110011110001010212112212221211212111111112222111222212212111221122122111222221121122211111111111111111111111111111", "positions_angstrom": [[9.99, 1.163, 5.53], [7.274, 1.105, 11.042], [3.243, 7.878, 16.621], [6.334, 0.602, 7.32], [0.03, 8.497, 9.461], [1.225, 9.814, 16.575], [0.643, 0.507, 17.483], [1.37, 0.263, 9.148], [8.33, 4.993, 8.023], [7.31, 4.896, 9.287], [0.266, 1.443, 9.281], [3.723, 7.518, 9.465], [7.824, 8.979, 10.57], [8.944, 6.635, 11.363], [10.016, 8.405, 7.911], [2.273, 7.023, 7.14], [2.165, 5.665, 6.242], [7.6, 7.405, 11.023], [5.89, 4.426, 8.606], [10.462, 2.546, 6.319], [2.137, 4.033, 8.312], [7.879, 7.685, 6.097], [3.532, 5.654, 11.754], [8.198, 4.75, 6.406], [9.816, 9.944, 7.41], [5.176, 10.099, 6.768], [4.969, 8.501, 6.99], [7.59, 0.715, 6.302], [7.382, 2.646, 11.531], [7.002, 6.379, 9.901], [8.616, 7.689, 7.535], [6.053, 2.822, 12.429], [10.316, 5.843, 11.488], [1.281, 9.408, 10.064], [2.608, 6.528, 8.665], [7.713, 3.747, 10.377], [9.007, 10.452, 6.085], [3.043, 6.752, 12.859], [2.556, 4.673, 10.904], [7.918, 0.033, 10.016], [6.128, 7.036, 15.242], [3.49, 7.952, 6.546], [5.561, 5.563, 15.716], [0.987, 9.916, 11.561], [9.392, 0.716, 9.81], [2.116, 2.813, 13.384], [8.546, 9.016, 5.333], [0.242, 0.077, 19.015], [6.987, 0.029, 8.685], [0.841, 7.789, 7.19], [8.214, 6.169, 5.563], [1.482, 3.083, 5.959], [1.514, 8.599, 14.16], [6.768, 7.909, 13.932], [6.249, 7.796, 6.252], [5.566, 3.624, 7.208], [1.477, 4.134, 9.812], [6.715, 7.372, 12.408], [0.893, 2.64, 10.217], [2.477, 4.132, 6.727], [10.492, 2.224, 7.902], [10.424, 1.418, 14.065], [2.753, 8.71, 9.992], [1.094, 6.269, 14.687], [4.313, 6.585, 10.654], [5.664, 2.043, 7.52], [4.088, 3.887, 6.579], [4.992, 8.235, 8.579], [1.572, 7.146, 13.404], [6.736, 4.058, 6.159], [0.244, 5.201, 10.04], [9.41, 3.754, 5.976], [3.69, 0.554, 22.653], [9.153, 0.247, 20.469], [2.278, 5.81, 23.138], [3.993, 5.264, 15.45], [2.108, 9.405, 21.099], [8.899, 2.312, 24.617], [8.901, 9.308, 24.619], [2.232, 5.765, 21.024], [1.163, 0.561, 22.852], [6.414, 4.062, 22.853], [0.841, 9.312, 24.664], [3.63, 6.393, 18.01], [10.194, 0.56, 24.245], [4.673, 5.905, 19.854], [6.492, 2.219, 17.494], [2.279, 9.31, 23.138], [2.14, 3.569, 15.756], [8.9, 5.812, 24.62], [8.383, 2.85, 12.832], [6.524, 5.432, 19.231], [7.852, 2.252, 20.927], [8.252, 5.695, 16.704], [7.553, 5.85, 21.024], [3.144, 4.284, 18.522], [7.997, 7.766, 16.56], [1.323, 7.768, 16.167], [8.942, 7.555, 22.66], [3.649, 9.308, 24.611], [8.942, 0.556, 22.662], [0.84, 2.312, 24.666], [1.373, 7.575, 20.474], [8.14, 0.8, 18.852], [9.425, 3.582, 20.586], [6.415, 0.563, 22.852], [3.689, 4.058, 22.655], [1.161, 4.06, 22.85], [4.942, 7.56, 24.239], [8.358, 4.358, 19.0], [7.53, 9.312, 23.145], [2.277, 2.312, 23.137], [7.663, 9.373, 20.986], [6.088, 2.311, 24.666], [5.546, 3.53, 19.943], [10.456, 1.88, 20.751], [2.83, 0.051, 18.816], [4.942, 0.56, 24.238], [10.194, 4.06, 24.244], [1.802, 0.712, 20.295], [1.532, 5.983, 17.49], [1.164, 7.56, 22.852], [6.415, 7.562, 22.854], [3.68, 4.233, 20.535], [4.942, 4.06, 24.239], [6.089, 5.81, 24.667], [5.593, 5.48, 17.343], [7.941, 1.052, 16.721], [7.743, 7.103, 18.722], [7.529, 2.312, 23.144], [3.647, 2.309, 24.608], [3.649, 5.812, 24.609], [0.842, 5.81, 24.664], [10.194, 7.56, 24.244], [10.14, 8.882, 20.655], [8.557, 7.605, 20.517], [3.691, 7.556, 22.653], [2.655, 2.444, 20.902], [10.19, 6.516, 19.755], [8.939, 4.059, 22.662], [7.53, 5.811, 23.146], [6.089, 9.313, 24.666], [6.373, 1.727, 19.346], [9.877, 1.123, 16.738], [6.935, 2.846, 14.215], [1.454, 0.311, 13.399], [7.477, 9.633, 16.799], [9.945, 7.523, 17.112], [4.798, 2.361, 14.726], [1.548, 3.776, 17.58], [2.717, 7.897, 19.081], [4.175, 9.424, 18.12], [6.836, 0.976, 14.808], [5.783, 9.196, 13.964], [10.355, 4.262, 16.669], [1.532, 1.892, 17.806], [10.307, 4.707, 12.633], [0.331, 4.084, 19.125], [9.67, 5.586, 17.91], [5.015, 0.227, 14.717], [5.172, 7.873, 18.272], [8.234, 8.086, 14.557], [8.412, 2.856, 15.38], [0.766, 7.047, 12.012], [10.433, 3.503, 14.356], [3.612, 0.296, 13.549], [3.495, 3.665, 14.291], [4.441, 10.319, 16.404], [5.34, 0.056, 19.106], [6.4, 4.549, 14.798], [4.218, 4.606, 12.789]]}, "structure_after_r2SCAN": {"cell_angstrom": [10.5, 10.5, 30.0], "elements": "O O O Si O O Si O O Si Si Si O O Si Si O Si O Si O Si Si Si O O Si O Si O O O Si Si O O Si O O Si O O Si O O O O O O O O O O Si O Si Si O O Si O O O O O O O O Si O O O O Hf Hf O O O O O O O O Hf Hf O O Hf O O O Hf O O O O Hf Hf O O O O Hf O Hf O O O Hf O Hf Hf O O O O O Hf Hf Hf O O O Hf Hf O O Hf O Hf O O O Hf O Hf O O O O Hf O Hf O Ta Ce O O O Ta O Ta O O O O O O Ta Ta O O O O Ce O Ta O O O O", "tags": "011011110011110001000010000011011101011110111101000011001110011110001010212112212221211212111111112222111222212212111221122122111222221121122211111111111111111111111111111", "positions_angstrom": [[9.99, 1.163, 5.53], [7.344, 1.096, 11.049], [3.556, 7.957, 16.464], [6.334, 0.602, 7.32], [0.046, 8.508, 9.454], [1.611, 9.976, 16.534], [0.994, 0.706, 17.376], [1.401, 0.273, 9.111], [8.33, 4.993, 8.023], [7.31, 4.896, 9.287], [0.292, 1.446, 9.271], [3.73, 7.524, 9.444], [7.895, 8.974, 10.523], [9.008, 6.635, 11.347], [10.016, 8.405, 7.911], [2.273, 7.023, 7.14], [2.165, 5.665, 6.242], [7.67, 7.411, 10.993], [5.89, 4.426, 8.606], [10.462, 2.546, 6.319], [2.137, 4.033, 8.312], [7.879, 7.685, 6.097], [3.622, 5.641, 11.685], [8.198, 4.75, 6.406], [9.816, 9.944, 7.41], [5.176, 10.099, 6.768], [4.969, 8.501, 6.99], [7.59, 0.715, 6.302], [7.494, 2.643, 11.507], [7.039, 6.377, 9.9], [8.616, 7.689, 7.535], [6.192, 2.828, 12.443], [10.42, 5.922, 11.467], [1.301, 9.421, 10.036], [2.608, 6.528, 8.665], [7.751, 3.73, 10.329], [9.007, 10.452, 6.085], [3.111, 6.709, 12.795], [2.626, 4.646, 10.878], [7.95, 0.03, 9.996], [6.316, 7.205, 15.164], [3.49, 7.952, 6.546], [5.792, 5.72, 15.62], [1.029, 9.957, 11.523], [9.425, 0.712, 9.786], [2.314, 2.867, 13.359], [8.546, 9.016, 5.333], [0.577, 0.332, 18.911], [6.987, 0.029, 8.685], [0.841, 7.789, 7.19], [8.214, 6.169, 5.563], [1.482, 3.083, 5.959], [1.773, 8.718, 14.052], [6.966, 8.028, 13.855], [6.249, 7.796, 6.252], [5.566, 3.624, 7.208], [1.51, 4.138, 9.813], [6.8, 7.401, 12.376], [0.91, 2.647, 10.212], [2.477, 4.132, 6.727], [10.492, 2.224, 7.902], [10.619, 1.475, 13.889], [2.769, 8.715, 9.977], [1.211, 6.43, 14.651], [4.369, 6.588, 10.592], [5.664, 2.043, 7.52], [4.088, 3.887, 6.579], [4.992, 8.235, 8.579], [1.686, 7.243, 13.336], [6.736, 4.058, 6.159], [0.315, 5.242, 10.028], [9.41, 3.754, 5.976], [4.013, 0.782, 22.533], [9.464, 0.476, 20.354], [2.6, 6.039, 23.018], [4.247, 5.373, 15.313], [2.424, 9.596, 20.989], [9.221, 2.54, 24.497], [9.223, 9.536, 24.499], [2.546, 5.999, 20.889], [1.485, 0.79, 22.732], [6.736, 4.291, 22.733], [1.164, 9.54, 24.544], [3.915, 6.6, 17.939], [10.517, 0.789, 24.125], [4.984, 6.114, 19.762], [6.792, 2.406, 17.352], [2.602, 9.539, 23.018], [2.342, 3.783, 15.638], [9.222, 6.041, 24.5], [8.545, 2.925, 12.746], [6.826, 5.651, 19.123], [8.159, 2.474, 20.803], [8.502, 5.876, 16.634], [7.848, 6.078, 20.906], [3.437, 4.492, 18.419], [8.272, 7.94, 16.451], [1.622, 7.928, 16.084], [9.265, 7.784, 22.54], [3.971, 9.537, 24.491], [9.265, 0.785, 22.542], [1.163, 2.54, 24.546], [1.665, 7.803, 20.363], [8.483, 1.064, 18.717], [9.722, 3.796, 20.491], [6.737, 0.792, 22.732], [4.012, 4.286, 22.535], [1.484, 4.289, 22.73], [5.265, 7.789, 24.12], [8.656, 4.573, 18.904], [7.853, 9.54, 23.025], [2.6, 2.54, 23.017], [7.979, 9.615, 20.862], [6.411, 2.54, 24.546], [5.851, 3.734, 19.812], [10.763, 2.11, 20.673], [3.189, 0.344, 18.787], [5.264, 0.788, 24.118], [10.517, 4.289, 24.124], [2.105, 0.929, 20.249], [1.798, 6.171, 17.412], [1.486, 7.788, 22.732], [6.738, 7.791, 22.734], [4.001, 4.434, 20.428], [5.265, 4.289, 24.119], [6.412, 6.039, 24.547], [5.829, 5.672, 17.243], [8.279, 1.233, 16.622], [8.004, 7.34, 18.617], [7.852, 2.54, 23.024], [3.97, 2.537, 24.488], [3.972, 6.04, 24.489], [1.165, 6.038, 24.544], [10.517, 7.788, 24.124], [10.441, 9.106, 20.51], [8.846, 7.835, 20.396], [4.014, 7.785, 22.533], [2.965, 2.668, 20.801], [10.468, 6.724, 19.632], [9.262, 4.288, 22.542], [7.852, 6.04, 23.026], [6.411, 9.542, 24.546], [6.682, 1.941, 19.2], [10.241, 1.273, 16.561], [7.146, 2.985, 14.171], [1.688, 0.413, 13.278], [7.836, 9.818, 16.69], [10.216, 7.704, 16.987], [5.032, 2.506, 14.733], [1.836, 3.98, 17.5], [2.964, 8.159, 18.922], [4.452, 9.631, 18.048], [7.084, 1.126, 14.758], [6.056, 9.366, 13.848], [10.61, 4.431, 16.592], [1.873, 2.099, 17.643], [10.501, 4.804, 12.623], [0.628, 4.268, 19.025], [9.959, 5.775, 17.805], [5.267, 0.374, 14.618], [5.443, 8.085, 18.206], [8.453, 8.184, 14.428], [8.687, 2.992, 15.29], [0.839, 7.168, 11.96], [10.659, 3.564, 14.32], [3.857, 0.459, 13.456], [3.718, 3.764, 14.226], [4.7, 10.433, 16.293], [5.693, 0.243, 18.944], [6.676, 4.718, 14.726], [4.411, 4.628, 12.668]]}, "run_times": ["melt and quench of 2 cells with the learned potential PET-MAD, 64 runs (171 atoms): 2,213 to 5,624 s each on 4 vCPUs (AMD EPYC, Intel Xeon).", "r²SCAN relaxation, 128 runs (171 atoms): 453 to 12,162 s each on 16 vCPUs (AMD EPYC, Intel Xeon).", "HSE06 single point, 4 runs (171 atoms): 829 to 1,451 s each on 16 vCPUs (Intel Xeon)."]}